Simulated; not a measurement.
{"material": "amorphous SiO₂/largely crystalline HfO₂ with an oxide layer of 50% Ge and 50% La, at 3.6×10¹⁴ cations/cm²", "family": "thinner and thicker dipole layers between amorphous silica and largely crystalline hafnia", "design": {"dopant": "La", "codopant": "Ge", "share": 50, "cations": 4}, "added_cations_1e14_per_cm2": {"Ge": 1.81, "La": 1.81}, "method": "Learned potentials made this structure. NEP89 quenched the two films, and PET-MAD relaxed them, and then, with every mass set to 25 u, melted the middle of the stack at 5000 K, held it at 3200 K for 4.5 ps, cooled it to 1400 K in 9 ps and then to 100 K, and relaxed it. r²SCAN at 500 eV (PAW, Γ point, dipole correction) then relaxed it for up to 12 steps, towards 0.12 eV/Å. Atoms tagged 0 stayed where the potentials put them, and those tagged 2 moved as one body. The undoped stacks' and crystalline oxides' values were calculated beforehand in the DFT code, with the same PAW files. A threshold shift is the vacuum step of a blank, which is the same stack with a layer of HfO₂, less this stack's. The blank's layer has as many cations as this one. What HSE06 adds to the blank is taken from a blank with eight. No cell was tested for whether bonds still join the silica to the hafnia.", "check_against_measurements": "At this dose the method failed its check. With La, Al and Y, mean shifts from the blank were 0.165 V off, where predicting no shift gives 0.166, though the three came out in the measured order. From the stack with no layer, which wasn't the check's zero, they were 0.05 V off. The measured values were interpolated or scaled from other doses, and the other elements and quantities are unchecked at this one. No measured shift was compared for Ge. Measured with La alone, in other stacks: −55 mV for each 10¹⁴/cm² (Suarez-Segovia et al., IEEE Electron Device Letters), and −0.35 V from a cap of unknown dose (Sato et al., VLSI Symposium 2008).", "limits": "There is no silicon channel, gate metal or fixed charge, and the layer was put at the interface by hand. The potentials have no explicit long-range electrostatics. PET-MAD's energies favour large dipoles more than r²SCAN's do, so it probably exaggerates differences between layers. The slab's free faces can set its gap. The melt's height is fixed by an assumed volume for each oxide, which the added thickness mostly repeats.", "note": "This is one small glass. Its step scatters from glass to glass by 0.6 to 1.2 V, depending on the layer, so only the mean of many is a prediction. A state's shares are as the DFT code divides it among the atoms, and another division would give other shares.", "zero_of_the_shifts": "The blank only adds HfO₂ to HfO₂, which should shift nothing, yet its vacuum step lies 0.21 ± 0.05 V from that of the stack with no layer, for an unknown cause. So the zero of these shifts is unsure by about that much, and those from the blank were mostly more negative than the measured ones.", "threshold_shift_of_all_cells_V": {"mean": -0.225, "standard_error": 0.069, "cells": 127, "mean_from_the_stack_with_no_layer": -0.007}, "r2SCAN": {"vacuum_step_hafnia_less_silica_eV": -0.863, "slab_gap_eV": 4.302, "highest_filled_state_shares": {"O": 0.95, "Si": 0.0, "Hf": 0.05, "La": 0.0, "Ge": 0.0}, "lowest_empty_state_shares": {"O": 0.47, "Si": 0.01, "Hf": 0.5, "La": 0.01, "Ge": 0.01}, "threshold_shift_V": -0.708, "largest_force_left_eV_per_angstrom": 0.43, "dopants": {"Ge": {"effective_coordination_number": 4.39, "oxygen_bond_angstrom": 1.792, "share_of_its_oxygens_on_Si": 0.22, "share_of_its_oxygens_on_Hf": 0.78}, "La": {"effective_coordination_number": 4.63, "oxygen_bond_angstrom": 2.365, "share_of_its_oxygens_on_Si": 0.3, "share_of_its_oxygens_on_Hf": 0.7}}, "Si_O_Si_bridges": 45, "oxygens_on_one_Si": 6, "O_O_bonds": 0}, "structure_from_the_learned_potentials": {"cell_angstrom": [10.5, 10.5, 28.0], "elements": "O O O O O Si Si O O O O O O O Si O O Si O O O Si Si Si Si O O Si O O O Si O Si O O O O O O O Si O O O Si O Si O O Si Si O O Si O Si O O Si Si O O O Si O Si O O Si O Si Hf Hf Hf Hf Hf O O O O Hf O O Hf O Hf Hf Hf O O O O Hf O Hf O O O O O O O O O O O O O O O Hf Hf O Hf O Hf O O O Hf O Hf O O O O Hf O Hf O Hf Hf Hf O O O O O O O O O Hf La O Ge Ge O O O La O O O", "tags": "11101111001111100001111010001011000001101101100001000001001011000110000121212121212221212211122211122221221121121221221211112211111121221221221111111111111", "positions_angstrom": [[3.817, 8.114, 12.984], [2.613, 7.781, 10.591], [2.249, 4.551, 10.082], [6.349, 4.383, 5.852], [6.944, 8.942, 9.459], [3.454, 7.123, 11.814], [2.074, 4.496, 11.663], [4.816, 6.324, 11.351], [3.03, 7.819, 6.204], [0.044, 4.913, 8.582], [10.39, 0.264, 10.058], [8.543, 2.87, 12.18], [1.784, 9.917, 15.152], [7.423, 8.131, 14.293], [1.016, 0.359, 11.22], [4.617, 9.996, 6.372], [5.6, 1.878, 5.858], [1.66, 4.864, 8.639], [2.139, 3.711, 7.606], [2.429, 5.918, 12.362], [7.291, 7.452, 11.523], [7.132, 3.348, 11.446], [2.494, 9.006, 9.535], [7.954, 4.515, 6.116], [6.373, 6.27, 10.899], [3.749, 8.804, 8.553], [10.024, 2.492, 7.538], [2.183, 3.877, 5.985], [6.81, 2.785, 9.934], [4.959, 3.397, 7.931], [0.983, 9.948, 12.531], [10.033, 3.013, 11.507], [3.728, 3.622, 5.556], [8.817, 10.15, 6.252], [9.662, 0.844, 5.52], [1.021, 2.878, 5.39], [1.15, 9.013, 8.551], [5.843, 2.94, 12.335], [6.405, 6.378, 9.287], [2.187, 6.271, 8.043], [0.48, 4.274, 12.07], [4.347, 2.388, 11.948], [5.723, 0.973, 8.331], [9.372, 8.516, 10.053], [2.383, 10.399, 10.414], [6.803, 7.678, 8.403], [1.872, 5.429, 5.577], [10.202, 9.527, 9.035], [5.679, 7.827, 7.234], [4.152, 1.292, 13.121], [5.149, 3.364, 6.304], [10.038, 2.383, 5.91], [9.385, 9.998, 7.753], [8.171, 4.303, 7.732], [5.798, 0.552, 6.749], [4.353, 2.132, 10.331], [9.48, 3.697, 8.48], [8.848, 3.365, 5.37], [0.677, 1.876, 11.719], [4.233, 8.568, 7.039], [7.922, 8.752, 10.79], [9.523, 3.157, 9.984], [7.244, 10.468, 6.369], [8.555, 5.945, 5.6], [9.135, 7.288, 6.319], [3.133, 3.443, 12.251], [5.448, 2.354, 9.124], [8.223, 7.359, 7.678], [0.26, 7.228, 6.496], [1.817, 6.752, 6.532], [8.934, 8.699, 5.517], [0.679, 9.413, 14.045], [0.896, 1.318, 22.194], [7.034, 4.898, 18.712], [3.49, 3.068, 21.109], [10.042, 7.99, 18.383], [8.738, 6.568, 21.086], [6.753, 0.885, 18.05], [2.374, 4.817, 20.813], [8.084, 4.951, 16.963], [7.619, 4.819, 20.801], [4.913, 4.707, 16.344], [4.861, 3.072, 22.582], [7.303, 10.062, 22.619], [6.155, 1.317, 22.205], [9.028, 9.923, 18.823], [3.491, 6.57, 21.106], [9.393, 3.39, 17.244], [8.736, 10.068, 21.085], [2.047, 3.066, 22.63], [4.316, 0.724, 16.552], [1.005, 6.924, 17.347], [0.651, 7.832, 14.067], [6.155, 4.818, 22.202], [10.105, 3.068, 22.561], [0.9, 4.816, 22.196], [6.074, 6.082, 15.332], [7.099, 0.187, 14.954], [5.799, 6.34, 18.026], [4.9, 1.324, 20.624], [4.901, 8.318, 20.622], [7.304, 6.568, 22.617], [2.046, 6.568, 22.623], [3.958, 10.125, 18.878], [7.62, 8.318, 20.798], [10.147, 1.322, 20.604], [3.394, 2.7, 18.963], [3.37, 6.202, 15.654], [10.148, 8.322, 20.606], [0.378, 2.953, 18.582], [9.257, 5.744, 14.614], [6.157, 8.316, 22.201], [8.015, 6.654, 15.666], [7.303, 3.069, 22.619], [0.899, 8.319, 22.193], [3.41, 7.038, 18.99], [3.488, 10.071, 21.105], [4.859, 10.071, 22.577], [8.923, 8.254, 16.739], [2.045, 10.069, 22.626], [4.732, 1.885, 14.967], [3.184, 4.93, 17.706], [4.951, 1.486, 18.488], [6.294, 8.872, 17.095], [10.106, 6.569, 22.56], [4.86, 6.57, 22.582], [1.686, 1.3, 17.272], [5.042, 8.197, 18.514], [3.644, 8.302, 16.927], [2.563, 10.062, 16.97], [8.707, 6.581, 19.011], [2.084, 3.285, 17.467], [8.737, 3.069, 21.086], [0.076, 0.881, 18.544], [2.372, 1.32, 20.811], [10.148, 4.816, 20.608], [9.31, 1.366, 17.016], [2.375, 8.322, 20.812], [4.898, 4.823, 20.623], [1.041, 9.564, 18.251], [10.104, 10.074, 22.559], [7.619, 1.318, 20.808], [9.675, 10.036, 14.384], [7.799, 10.203, 16.951], [4.981, 8.054, 14.869], [5.935, 3.314, 15.261], [2.74, 6.626, 17.37], [8.049, 9.695, 13.806], [7.148, 4.948, 11.376], [5.705, 3.574, 17.943], [0.551, 4.036, 16.28], [0.98, 5.752, 14.582], [8.358, 3.306, 18.981], [7.968, 9.865, 12.01], [3.429, 3.193, 15.759]]}, "structure_after_r2SCAN": {"cell_angstrom": [10.5, 10.5, 28.0], "elements": "O O O O O Si Si O O O O O O O Si O O Si O O O Si Si Si Si O O Si O O O Si O Si O O O O O O O Si O O O Si O Si O O Si Si O O Si O Si O O Si Si O O O Si O Si O O Si O Si Hf Hf Hf Hf Hf O O O O Hf O O Hf O Hf Hf Hf O O O O Hf O Hf O O O O O O O O O O O O O O O Hf Hf O Hf O Hf O O O Hf O Hf O O O O Hf O Hf O Hf Hf Hf O O O O O O O O O Hf La O Ge Ge O O O La O O O", "tags": "11101111001111100001111010001011000001101101100001000001001011000110000121212121212221212211122211122221221121121221221211112211111121221221221111111111111", "positions_angstrom": [[3.674, 8.298, 12.714], [2.501, 7.678, 10.46], [2.236, 4.529, 10.088], [6.349, 4.383, 5.852], [6.922, 8.943, 9.433], [3.374, 7.133, 11.71], [2.08, 4.513, 11.676], [4.761, 6.368, 11.295], [3.03, 7.819, 6.204], [0.044, 4.913, 8.582], [10.404, 0.33, 9.967], [8.531, 2.89, 12.172], [1.52, 10.212, 14.945], [6.838, 8.235, 14.099], [0.988, 0.36, 11.165], [4.617, 9.996, 6.372], [5.6, 1.878, 5.858], [1.66, 4.864, 8.639], [2.139, 3.711, 7.606], [2.376, 5.954, 12.348], [7.334, 7.391, 11.457], [7.073, 3.282, 11.462], [2.479, 8.988, 9.52], [7.954, 4.515, 6.116], [6.328, 6.254, 10.891], [3.749, 8.804, 8.553], [10.024, 2.492, 7.538], [2.183, 3.877, 5.985], [6.798, 2.771, 9.923], [4.959, 3.397, 7.931], [0.756, 9.89, 12.401], [10.02, 2.998, 11.494], [3.728, 3.622, 5.556], [8.817, 10.15, 6.252], [9.662, 0.844, 5.52], [1.021, 2.878, 5.39], [1.15, 9.013, 8.551], [5.843, 2.677, 12.324], [6.403, 6.366, 9.274], [2.187, 6.271, 8.043], [0.469, 4.264, 12.068], [4.302, 2.316, 11.902], [5.723, 0.973, 8.331], [9.363, 8.557, 10.069], [2.378, 10.359, 10.428], [6.803, 7.678, 8.403], [1.872, 5.429, 5.577], [10.202, 9.527, 9.035], [5.679, 7.827, 7.234], [3.775, 1.204, 12.947], [5.149, 3.364, 6.304], [10.038, 2.383, 5.91], [9.385, 9.998, 7.753], [8.171, 4.303, 7.732], [5.798, 0.552, 6.749], [4.297, 2.164, 10.277], [9.48, 3.697, 8.48], [8.848, 3.365, 5.37], [0.682, 1.876, 11.71], [4.233, 8.568, 7.039], [7.884, 8.748, 10.766], [9.519, 3.149, 9.977], [7.244, 10.468, 6.369], [8.555, 5.945, 5.6], [9.135, 7.288, 6.319], [3.187, 3.508, 12.29], [5.436, 2.355, 9.116], [8.223, 7.359, 7.678], [0.26, 7.228, 6.496], [1.817, 6.752, 6.532], [8.934, 8.699, 5.517], [0.465, 9.443, 13.936], [0.119, 1.494, 22.014], [6.291, 5.123, 18.528], [2.714, 3.244, 20.93], [9.307, 8.143, 18.22], [7.962, 6.744, 20.906], [6.003, 1.023, 17.915], [1.598, 4.992, 20.634], [7.301, 5.082, 16.753], [6.842, 4.994, 20.622], [4.134, 4.934, 16.124], [4.085, 3.248, 22.403], [6.527, 10.238, 22.44], [5.379, 1.492, 22.026], [8.292, 10.075, 18.663], [2.715, 6.745, 20.927], [8.595, 3.532, 17.095], [7.96, 10.243, 20.905], [1.271, 3.241, 22.451], [3.522, 1.128, 16.43], [0.271, 7.069, 17.272], [0.646, 7.876, 14.064], [5.379, 4.993, 22.023], [9.329, 3.243, 22.381], [0.124, 4.991, 22.016], [5.379, 6.218, 15.134], [6.914, 0.253, 14.83], [5.039, 6.533, 17.814], [4.124, 1.5, 20.444], [4.124, 8.494, 20.443], [6.528, 6.744, 22.437], [1.27, 6.744, 22.443], [3.208, 10.321, 18.684], [6.844, 8.493, 20.619], [9.371, 1.497, 20.425], [2.607, 2.883, 18.794], [2.71, 6.41, 15.517], [9.372, 8.498, 20.426], [-0.433, 3.109, 18.454], [8.71, 6.022, 14.444], [5.381, 8.491, 22.021], [7.343, 6.779, 15.473], [6.527, 3.245, 22.439], [0.123, 8.495, 22.014], [2.688, 7.202, 18.837], [2.712, 10.247, 20.926], [4.083, 10.247, 22.398], [8.178, 8.388, 16.587], [1.269, 10.244, 22.447], [3.374, 2.149, 14.712], [2.437, 5.102, 17.522], [4.274, 1.798, 18.295], [5.515, 9.08, 16.903], [9.33, 6.745, 22.381], [4.083, 6.745, 22.403], [0.885, 1.496, 17.087], [4.293, 8.383, 18.354], [2.883, 8.485, 16.804], [1.906, 10.299, 16.946], [7.913, 6.74, 18.827], [1.253, 3.494, 17.352], [7.96, 3.244, 20.906], [-0.678, 1.046, 18.383], [1.596, 1.496, 20.631], [9.372, 4.992, 20.428], [8.562, 1.516, 16.871], [1.598, 8.497, 20.633], [4.122, 4.998, 20.444], [0.296, 9.733, 18.067], [9.327, 10.249, 22.38], [6.843, 1.493, 20.628], [9.418, 9.891, 14.257], [7.101, 10.347, 16.826], [4.334, 8.305, 14.79], [4.778, 3.375, 15.004], [2.01, 6.814, 17.221], [7.756, 9.69, 13.726], [6.959, 4.882, 11.438], [4.942, 3.773, 17.725], [-0.296, 4.288, 16.21], [0.429, 5.729, 14.425], [7.539, 3.483, 18.811], [7.801, 9.885, 11.936], [2.19, 3.549, 15.418]]}, "run_times": ["melt and quench of 2 cells with the learned potential PET-MAD, 64 runs (155 atoms): 2,180 to 5,433 s each on 4 vCPUs (AMD EPYC, Intel Xeon).", "r²SCAN relaxation, 128 runs (155 atoms): 104 to 811 s each on 16 vCPUs (AMD EPYC, Intel Xeon).", "HSE06 single point, 4 runs (155 atoms): 494 to 588 s each on 16 vCPUs (AMD EPYC)."]}